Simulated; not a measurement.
{"material": "amorphous C₇₅H₁₅Si₁₀ at 2.399 g/cm³", "family": "covalent amorphous films", "design": {"base": "C", "second": "H", "second_percent": 15, "third": "Si", "third_percent": 10, "fourth": null, "fourth_percent": 0, "packing": 83}, "nominal_atomic_percent": {"C": 75.0, "H": 15.0, "Si": 10.0}, "method": "One cell of this glass, which learned potentials quenched from the melt and DFT then relaxed. One cell's values scatter about the glass's. Springs hindered gas molecules from forming while it was hot, and where there is Si they also hinder any O from bonding to C or H. The density is an input. So fast a quench leaves far more dangling bonds than a real film has, and the composition may really crystallise or unmix. VASP then calculated the cells in r²SCAN+rVV10 at one k-point, without spin. A cell counts as relaxed if no force is over 0.15 eV/Å. A learned potential proposes how the ions follow a strain or a field, and directions in which it slides are pinned. That can leave one cell's modulus a fifth too high. The moduli are Voigt's averages, an upper bound. Neighbours are counted within 0.4 Å of the sum of their covalent radii but not across four-membered rings, and their means are over the atoms other than hydrogen. The mean bond length averages each kind of bond's median, and leaves out bonds to hydrogen. The formation energy is from the elements' crystals and molecules, whose runs had their own cutoff and k-meshes, with no correction. The electrons' responses are plain r²SCAN's. The spectrum is of independent electrons on a finer mesh, with the empty bands raised by HSE06's shift. The index is at 633 nm, from ε∞ in a finite field, with that spectrum's dispersion. A defect's absorption can pull a cell's index below √ε∞.", "check_against_measurements": {"summary": "Against measurements on deposited films, at their measured densities, this method's mean error, and its root-mean-square error in a change, were: Young's modulus 15% high and 31% (9 cases, and 4 with no value); index 31% high and 76% (10 cases, and 7 with no value); dielectric constant κ 4% low and 23% (13 cases, and 1 with no value). Over amorphous materials of all sorts, they were 1% high and 2% for 50 bond lengths, and 1% high and 13% for 53 coordination numbers. The index did no better than predicting no change. No formation energy or thermal conductivity was compared.", "properties": {"Young's modulus": {"bar": "missed, with an error in a change of 31%, against a bar of 22% and 143% for predicting no change", "least_change_taken_as_resolved": "37%"}, "dielectric constant κ": {"bar": "missed, with an error in a change of 23%, against a bar of 15% and 40% for predicting no change", "least_change_taken_as_resolved": "27%"}, "mean bond length": {"bar": "missed, with an error in a change of 2.7% among films, against a bar of 2% and 22% for predicting no change", "least_change_taken_as_resolved": "4%"}, "mean coordination number": {"bar": "missed, with an error in a change of 13% (15% among films), against a bar of 10% and 69% for predicting no change", "least_change_taken_as_resolved": "17%"}}, "failed": {"refractive index": "an error in a change of 76%, against a bar of 3.5% and 18% for predicting no change"}}, "atoms_in_the_cell": {"C": 82, "H": 16, "Si": 11}, "density_g_per_cm3": 2.399, "youngs_modulus_gpa": 249.808, "mean_coordination": 3.441, "mean_bond_length_angstrom": 1.607, "formation_energy_ev_per_atom": 0.468, "pressure_gpa": 1.539, "bulk_modulus_gpa": 160.665, "shear_modulus_gpa": 100.659, "hse06_gap_between_levels_at_gamma_ev": 0.351, "failures": ["It gave no response to a field. Its gap in r²SCAN is under 0.25 eV, which is too narrow for a finite field."], "structure_from_the_learned_potential": {"cubic_cell_side_angstrom": 9.679, "positions_angstrom": {"C": [[2.03, 9.591, 8.269], [2.457, 3.956, 2.205], [1.265, 9.526, 7.147], [5.274, 7.814, 3.459], [7.022, 8.987, 7.092], [3.854, 0.318, 2.553], [3.963, 0.613, 1.128], [9.49, 9.534, 6.899], [6.416, 0.244, 6.211], [9.216, 1.894, 2.429], [6.178, 6.002, 2.043], [4.138, 7.2, 2.588], [0.704, 8.242, 0.282], [2.599, 9.158, 2.448], [8.392, 1.038, 4.854], [3.965, 4.921, 0.267], [0.75, 4.022, 9.325], [3.919, 4.651, 1.764], [0.194, 2.837, 0.256], [7.158, 4.709, 2.248], [0.726, 5.101, 0.773], [4.657, 5.549, 4.058], [0.097, 4.602, 3.228], [8.793, 8.334, 3.181], [8.082, 9.232, 2.238], [9.505, 6.087, 6.505], [8.342, 4.488, 3.227], [0.231, 2.869, 1.655], [7.086, 2.84, 8.321], [7.816, 6.839, 4.815], [7.79, 7.43, 3.58], [9.134, 6.733, 5.349], [6.527, 3.928, 7.764], [8.248, 1.082, 0.401], [6.59, 7.454, 2.697], [4.697, 6.53, 8.205], [6.209, 3.567, 2.563], [7.8, 5.965, 8.457], [1.749, 9.269, 9.641], [5.077, 5.814, 9.483], [0.912, 4.251, 2.016], [4.62, 5.771, 2.565], [8.41, 8.802, 7.355], [2.768, 3.366, 3.504], [2.02, 2.67, 5.854], [1.823, 6.857, 5.541], [8.992, 1.958, 9.318], [1.133, 4.127, 8.002], [8.424, 2.168, 7.978], [6.88, 8.629, 1.827], [8.579, 0.823, 1.741], [8.54, 5.621, 7.412], [7.966, 3.315, 4.065], [6.152, 6.181, 0.556], [0.438, 8.32, 3.764], [9.487, 2.275, 6.904], [6.491, 6.559, 5.365], [6.703, 2.809, 3.537], [4.785, 3.333, 2.148], [6.164, 5.838, 6.454], [6.266, 2.0, 9.162], [0.718, 4.241, 4.427], [8.924, 2.117, 3.899], [7.118, 5.16, 7.315], [3.848, 3.605, 9.141], [2.579, 9.665, 0.961], [0.661, 7.321, 4.748], [1.254, 6.106, 6.614], [4.722, 5.697, 6.874], [9.41, 1.033, 5.976], [6.042, 1.761, 4.314], [6.942, 1.078, 5.238], [7.396, 6.529, 9.632], [1.444, 9.436, 3.525], [5.268, 6.888, 4.606], [4.673, 2.257, 4.537], [0.955, 3.012, 6.968], [1.845, 5.33, 7.632], [2.925, 7.658, 2.223], [1.898, 3.483, 4.587], [4.065, 2.851, 3.44], [6.861, 0.903, 0.066]], "H": [[3.019, 0.341, 8.137], [8.142, 7.019, 0.56], [5.213, 4.686, 4.405], [7.967, 1.215, 7.73], [0.114, 4.323, 5.307], [7.561, 4.578, 1.238], [8.499, 0.047, 4.425], [8.612, 8.005, 8.04], [9.582, 8.596, 0.912], [0.274, 7.88, 9.034], [0.913, 0.575, 3.042], [2.539, 3.115, 1.496], [0.185, 2.411, 4.332], [2.809, 3.333, 8.981], [7.885, 3.504, 5.152], [9.364, 5.44, 0.757]], "Si": [[4.975, 0.002, 3.939], [2.952, 6.166, 8.854], [4.706, 3.892, 7.51], [3.837, 2.242, 6.182], [3.645, 6.336, 5.421], [5.46, 8.293, 8.025], [4.699, 2.309, 0.465], [4.539, 0.006, 6.325], [5.723, 9.255, 0.538], [1.731, 6.833, 0.912], [1.532, 0.711, 5.445]]}}, "structure_relaxed_by_dft": {"cubic_cell_side_angstrom": 9.679, "positions_angstrom": {"C": [[2.018, 9.551, 8.229], [2.507, 3.921, 2.155], [1.258, 9.453, 7.107], [5.215, 7.832, 3.478], [6.985, 8.963, 7.037], [3.815, 0.296, 2.497], [3.924, 0.613, 1.087], [9.473, 9.486, 6.879], [6.382, 0.208, 6.171], [9.183, 1.942, 2.455], [6.169, 6.032, 2.066], [4.087, 7.202, 2.582], [0.659, 8.269, 0.273], [2.534, 9.165, 2.391], [8.395, 1.086, 4.883], [3.974, 4.914, 0.264], [0.783, 3.995, 9.303], [3.931, 4.631, 1.765], [0.212, 2.831, 0.258], [7.196, 4.743, 2.259], [0.759, 5.097, 0.747], [4.594, 5.555, 4.073], [0.181, 4.656, 3.212], [8.736, 8.372, 3.189], [8.011, 9.283, 2.275], [9.49, 6.064, 6.482], [8.434, 4.568, 3.235], [0.231, 2.892, 1.663], [7.094, 2.794, 8.239], [7.786, 6.832, 4.805], [7.738, 7.465, 3.586], [9.107, 6.697, 5.312], [6.531, 3.899, 7.729], [8.254, 1.084, 0.412], [6.536, 7.49, 2.722], [4.715, 6.522, 8.222], [6.245, 3.635, 2.669], [7.797, 5.903, 8.478], [1.714, 9.27, 9.601], [5.088, 5.794, 9.493], [0.964, 4.259, 1.997], [4.598, 5.773, 2.573], [8.387, 8.763, 7.305], [2.818, 3.247, 3.439], [2.052, 2.616, 5.817], [1.798, 6.884, 5.541], [9.014, 1.945, 9.327], [1.165, 4.11, 7.982], [8.452, 2.147, 7.976], [6.821, 8.652, 1.848], [8.528, 0.877, 1.78], [8.542, 5.607, 7.4], [8.061, 3.449, 4.169], [6.152, 6.189, 0.58], [0.396, 8.343, 3.766], [9.528, 2.246, 6.91], [6.472, 6.557, 5.357], [6.736, 3.012, 3.75], [4.858, 3.32, 2.166], [6.154, 5.852, 6.462], [6.273, 1.94, 9.056], [0.826, 4.237, 4.401], [8.931, 2.173, 3.933], [7.12, 5.158, 7.306], [3.868, 3.6, 9.122], [2.525, 0.015, 0.923], [0.619, 7.336, 4.736], [1.251, 6.119, 6.599], [4.722, 5.697, 6.872], [9.427, 1.02, 5.989], [6.14, 2.001, 4.528], [6.957, 1.147, 5.269], [7.402, 6.501, 9.648], [1.408, 9.456, 3.515], [5.227, 6.894, 4.621], [4.695, 1.967, 4.472], [0.995, 2.989, 6.944], [1.869, 5.335, 7.607], [2.878, 7.663, 2.195], [1.949, 3.42, 4.546], [4.088, 2.712, 3.369], [6.865, 0.894, 0.046]], "H": [[3.015, 0.293, 8.108], [8.153, 6.981, 0.593], [5.127, 4.68, 4.427], [8.036, 1.167, 7.747], [0.24, 4.315, 5.298], [7.552, 4.567, 1.237], [8.473, 0.109, 4.421], [8.573, 7.93, 7.959], [9.6, 8.634, 0.972], [0.153, 7.931, 9.054], [0.876, 0.617, 3.066], [2.56, 3.117, 1.402], [0.216, 2.395, 4.348], [2.83, 3.307, 8.977], [8.08, 3.671, 5.245], [9.389, 5.419, 0.751]], "Si": [[4.7, 9.651, 4.051], [2.946, 6.149, 8.841], [4.696, 3.888, 7.482], [3.866, 2.201, 6.164], [3.611, 6.367, 5.437], [5.463, 8.268, 8.049], [4.761, 2.307, 0.43], [4.495, 9.638, 6.407], [5.712, 9.253, 0.538], [1.708, 6.841, 0.869], [1.531, 0.673, 5.421]]}}, "run_times": ["melt and quenches on learned NEPs in LAMMPS, and an anneal on PET-MAD-S 1.6, 6 runs (109 to 115 atoms): 5,068 to 5,849 s each on 4 vCPUs (AMD EPYC).", "r²SCAN+rVV10 relaxation in VASP, 4 runs (109 to 114 atoms): 262 to 592 s each on 16 vCPUs (AMD EPYC, Intel Xeon).", "a step, with no result, 2 runs: 43 to 108 s each on 16 vCPUs (AMD EPYC).", "r²SCAN+rVV10 elastic constants in VASP, 4 runs (109 to 114 atoms): 583 to 814 s each on 16 vCPUs (AMD EPYC, Intel Xeon).", "HSE06 levels in VASP, 2 runs (109 atoms): 74 to 156 s each on 16 vCPUs (AMD EPYC, Intel Xeon).", "r²SCAN optical spectrum in VASP, 2 runs (109 atoms): 212 to 310 s each on 16 vCPUs (AMD EPYC)."]}